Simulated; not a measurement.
{"formula": "Ca3InP3", "space_group": "Pnma", "property": "spin–orbit splittings at the band edges", "method": {"name": "r²SCAN with spin–orbit coupling", "program": "dft", "known_error": "In our tests on 11 semiconductors with no atom heavier than tellurium, r²SCAN's split-off energies were typically 5% under the measured ones (in Carrier and Wei, arXiv:cond-mat/0403409), while its gaps are usually too narrow, and its spin splittings have had only one test against measurement (Sakano et al., arXiv:1205.3005)."}, "notes": ["The bands, and so the gap, were made self-consistent with spin–orbit coupling, with no atom moved.", "The crystal has an inversion, which with time reversal keeps every level twofold, so no band's spins are split.", "The remaining notes are on the crystal's structure and ground state.", "The gap in r²SCAN is typically 20 to 30% too narrow, by our tests."], "values": {"r²SCAN_gap_without_the_coupling_eV": 1.31, "r²SCAN_gap_with_the_coupling_eV": 1.31, "valence_top_at": "Γ", "conduction_bottom_at": "Γ", "valence_spin_splitting_meV": 0, "valence_spin_splitting_coefficient_α_eV_Å": 0, "conduction_spin_splitting_meV": 0, "conduction_spin_splitting_coefficient_α_eV_Å": 0}, "structure": {"cell": {"a": 12.064, "b": 4.145, "c": 13.512}, "sites": [["Ca", "4c", 0.0665, 0.25, 0.1016], ["Ca", "4c", 0.2698, 0.25, 0.2896], ["Ca", "4c", 0.3471, 0.25, 0.0053], ["In", "4c", 0.0508, 0.25, 0.7], ["P", "4c", 0.0511, 0.25, 0.367], ["P", "4c", 0.1028, 0.25, 0.8865], ["P", "4c", 0.2526, 0.25, 0.6287]], "relaxed_in": "r²SCAN", "starting_structure": "a calculated one from the Materials Project"}, "ground_state": {"method": "r²SCAN", "program": "dft", "energy_above_hull_meV_per_atom": 0, "magnetic_order": "none"}, "notes_on_the_results": {"notes": ["Without the coupling, neither edge is a threefold level that lies clear of the other bands, so no split-off energy is given."]}, "run_times": {"this_property": ["r²SCAN+SOC single point with band energies (28 atoms, 20 k-points, with a search for the band edges over many further k-points): 39 s on 16 vCPUs (AMD EPYC)."]}}